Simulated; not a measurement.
{"formula": "RuPd2Pt2", "space_group": "R-3m", "property": "electric field gradients and quadrupole couplings", "method": {"name": "r²SCAN", "program": "our DFT code", "known_error": "These runs use's own PAW data, which differ from the ground state's."}, "notes": ["The gradients are for atoms at rest. Vzz is the tensor's principal value of largest size. A coupling is the size of eQVzz/h, for the isotope's tabulated quadrupole moment Q (Stone, IAEA, INDC(NDS)-0833, 2021).", "Spin–orbit coupling is left out, which can move the gradients at and beside Pt. In our tests it moved some heavy elements' by next to nothing, and Bi's in Bi₂Se₃ by over half.", "We haven't compared a gradient at Pt with measurement, so the known error doesn't cover it."], "caution": "Some of these results are doubtful; see the notes after them.", "values": {"sites": {"Ru": {"Vzz_1e21_V_per_m2": 2.26, "asymmetry": 0.0, "isotope": "101Ru", "quadrupole_coupling_size_MHz": 25.1, "highest_NQR_line_MHz": 7.54}, "Pd": {"Vzz_1e21_V_per_m2": 0.71, "asymmetry": 0.0, "isotope": "105Pd", "quadrupole_coupling_size_MHz": 11.3, "highest_NQR_line_MHz": 3.38}, "Pt": {"Vzz_1e21_V_per_m2": 7.02, "asymmetry": 0.0, "Vzz_axis": "along c"}}}, "structure": {"cell": {"a": 2.753, "c": 33.761}, "sites": [["Ru", "3a", 0, 0, 0], ["Pd", "6c", 0, 0, 0.1331], ["Pt", "6c", 0, 0, 0.3976]], "relaxed_in": "r²SCAN", "starting_structure": "a calculated one from the Alexandria database"}, "ground_state": {"method": "r²SCAN", "program": "our DFT code", "energy_above_hull_meV_per_atom": 52, "magnetic_order": "none"}, "notes_on_the_results": {"notes": ["By Löwdin's projections in our DFT code, Pt's d orbitals hold 8.87 electrons, and dxy + dx²−y² − (dxz + dyz)/2 − dz² is +0.06, with z along the axis of Vzz. These counts move charge from anions to cations, so they compare only between sites with like neighbours, and to about 0.03 electron. A positive imbalance makes Vzz more positive, but uneven p orbitals, which aren't counted, often outweigh it.", "The gradient at Pd and Pt is what is left of large parts that cancel. In our repeats of gradients over 0.3 × 10²¹ V/m² that passed our other checks, our DFT code's and VASP's sizes differed by over a quarter at 3 of 36 sites of Pd.", "At Ru and Pd, a coarser mesh of k-points may change the gradient by up to a quarter, or by 0.04 × 10²¹ V/m² where it is small."]}, "run_times": {"this_property": ["Our DFT code, r²SCAN single point with electric field gradients (5 atoms, 5,400 k-points): 30 s on 4 vCPUs (Intel Xeon).", "Our DFT code, r²SCAN single point with electric field gradients on a coarser k-mesh as a check (5 atoms, 2,738 k-points): 44 s on 4 vCPUs (Intel Xeon).", "Our DFT code, r²SCAN single point (5 atoms, 1,568 k-points): 15 s on 4 vCPUs (AMD EPYC).", "Together these used 5.9 vCPU-minutes."]}}